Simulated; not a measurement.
{"formula": "Y5Sb4As", "space_group": "I4/mmm", "property": "electric field gradients and quadrupole couplings", "method": {"name": "r²SCAN+rVV10", "program": "dft", "known_error": "In our tests on 74 crystals, 83 quadrupole couplings of various elements lay typically 10% from the measured ones, and within 25% four times in five, though small ones can be far off."}, "notes": ["The gradients are for atoms at rest. Vzz is the tensor's principal value of largest size. A coupling is the size of eQVzz/h, for the isotope's tabulated quadrupole moment Q (Stone, IAEA, INDC(NDS)-0833, 2021). A site's number counts its element's sites in the structure's order.", "Spin–orbit coupling is left out, which can move the gradients at and beside Sb. In our tests it moved some heavy elements' by next to nothing, and Bi's in Bi₂Se₃ by over half."], "caution": "Some of these results are doubtful; see the notes after them.", "structure": {"cell": {"a": 4.325, "c": 30.535}, "sites": [["Y", "2a", 0, 0, 0], ["Y", "4e", 0, 0, 0.2002], ["Y", "4e", 0, 0, 0.4049], ["Sb", "4e", 0, 0, 0.0993], ["Sb", "4e", 0, 0, 0.3018], ["As", "2b", 0, 0, 0.5]], "relaxed_in": "r²SCAN+rVV10", "starting_structure": "a calculated one from the Alexandria database"}, "values": {"sites": {"Y1": {"Vzz_1e21_V_per_m2": -3.43, "asymmetry": 0.0}, "Y2": {"Vzz_1e21_V_per_m2": 1.18, "asymmetry": 0.0}, "Y3": {"Vzz_1e21_V_per_m2": -0.01}, "Sb1": {"Vzz_1e21_V_per_m2": -0.79, "asymmetry": 0.0, "isotope": "121Sb", "quadrupole_coupling_size_MHz": 10.4, "highest_NQR_line_MHz": 3.12}, "Sb2": {"Vzz_1e21_V_per_m2": 2.26, "asymmetry": 0.0, "isotope": "121Sb", "quadrupole_coupling_size_MHz": 29.7, "highest_NQR_line_MHz": 8.9}, "As": {"Vzz_1e21_V_per_m2": -3.72, "asymmetry": 0.0, "Vzz_axis": "along c (towards a neighbouring Y)", "isotope": "75As", "quadrupole_coupling_size_MHz": 28.0, "highest_NQR_line_MHz": 14.0}}}, "ground_state": {"method": "r²SCAN+rVV10", "program": "dft", "energy_above_hull_meV_per_atom": 25, "magnetic_order": "none"}, "notes_on_the_results": {"notes": ["By Löwdin's projections, As's p orbital along the axis of Vzz holds 1.38 electrons, and the two across it 1.37 each on average. These counts move charge from anions to cations, so they compare only between sites with like neighbours, and to about 0.03 electron. In our tests an imbalance of under 0.2 electron followed the gradient poorly.", "At Y1, Y2, Y3, Sb1 and Sb2, a coarser mesh of k-points may change the gradient by up to a quarter, or by 0.04 × 10²¹ V/m² where it is small.", "At Y3 the asymmetry comes out as 0.00. Only Vzz is given as a value, and it shows only that the gradient is near zero, since in a metal so small a one may be mostly the k-mesh's noise."]}, "run_times": {"this_property": ["r²SCAN+rVV10 single point with electric field gradients, 2 runs (10 atoms): 14 s (675 k-points) and 20 s (1,600 k-points) on 16 vCPUs (AMD EPYC).", "r²SCAN+rVV10 single point (10 atoms, 324 k-points): 36 s on 4 vCPUs (AMD EPYC).", "Together these used 11 vCPU-minutes."]}}